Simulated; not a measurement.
{"formula": "SrMg4Au", "space_group": "Pmma", "property": "surface energy and work function", "of": {"face": "(1 0 1)", "terminations": ["Mg, with Sr at 0.90 Å beneath it as cut", "Sr, with Mg at 0.32 Å beneath it as cut"]}, "method": {"name": "r²SCAN on a slab", "program": "dft", "known_error": "In our r²SCAN tests, work functions were 0.2 eV too low on average and up to 0.7 (37 faces of 16 crystals), and five elements' mean surface energies within 21% of measurement; compounds' are untested."}, "notes": ["The surface stress is rough: in our test on one face of a metal, it went from 0.8 to 1.9 N/m with the mesh and the thickness.", "The cut breaks 21.2 Sr–Mg (3.59 to 3.88 Å), 13.5 Mg–Mg (3.13 to 3.50 Å) and 1.9 Mg–Au (2.69 Å) bonds per nm², for the two new faces together.", "The slab's two sides differ, so its energy and stress are their means, and any pair of numbers is in the order of the terminations.", "The slab is bare and stoichiometric. A learned potential (PET-OMat) chose its cut and starting positions, from which r²SCAN relaxed it, with its middle held. A reconstruction may have been missed, and no other thickness was tried.", "The values leave out spin–orbit coupling."], "structure": {"cell": {"a": 8.865, "b": 4.379, "c": 7.896}, "sites": [["Sr", "2e", 0.25, 0, 0.4027], ["Mg", "2a", 0, 0, 0], ["Mg", "2f", 0.25, 0.5, 0.0429], ["Mg", "4j", 0.0662, 0.5, 0.7087], ["Au", "2e", 0.25, 0, 0.8066]], "relaxed_in": "r²SCAN", "starting_structure": "a calculated one from the Alexandria database", "slab": {"atoms": 24, "thickness_A": 11.8, "surface_cell": {"a": 4.38, "b": 11.87, "gamma": 90.0}}}, "values": {"mean_surface_energy_J_per_m2": 0.74, "work_function_eV": [3.13, 2.9], "mean_tensile_surface_stress_averaged_over_directions_N_per_m": 0.4, "outer_atoms_move_out_from_slab_middle_A": [{"Mg": -0.11}, {"Sr": -0.12}]}, "ground_state": {"method": "r²SCAN", "program": "dft", "energy_above_hull_meV_per_atom": 11, "magnetic_order": "none"}, "notes_on_the_results": {"notes": ["Another cut of this face gives 0.74 J/m²."]}, "run_times": {"this_property": ["The learned potential PET-OMat, first guess at the structure, which DFT may not use (12 atoms): 12 s on 4 vCPUs (AMD EPYC).", "The learned potential PET-OMat, screening and relaxations of candidate slabs, 3 runs (at most 112 atoms): from 52 s (1 face) to 4.6 min (13 faces) on 16 vCPUs (AMD EPYC), summing to 6.4 min.", "r²SCAN relaxation in a fixed cell, 6 runs (cell with vacuum, 4 steps): from 35 s (24 atoms, 45 k-points) to 93 s (48 atoms, 18 k-points) on 16 vCPUs, summing to 6.5 min.", "r²SCAN single point, 11 runs: from 13 s (12 atoms, 728 k-points) to 3.5 min (48 atoms, 52 k-points, cell with vacuum) on 16 vCPUs, summing to 10 min.", "Together these used 6.2 vCPU-hours.", "These runs were for 6 cuts of its faces together."]}}